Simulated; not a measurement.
{"title": "Infrared bands before and after a step. AsH₃(g) → AsH₂* + H*, at the two atoms of one dimer (bare Si and bare Si) on Si₀.₂₅Ge₀.₇₅(001)-2×1", "sort": "dissociative adsorption", "process": "epitaxy on Si₀.₂₅Ge₀.₇₅ from the vapour, or its doping, pretreatment or contamination", "equation": "AsH₃(g) → AsH₂* + H*", "surface": "Si₀.₂₅Ge₀.₇₅(001)-2×1: rows of dimers, eight to a cell. It is clean. The site is the two atoms of one dimer (Si and Si), which are bare. In the equation, * marks a group on the surface.", "molecules": ["arsine"], "series": [{"series": "dissociative adsorption, as the crystal changes (reaction: AsH₃(g) → AsH₂* + H*; face: (001)-2×1; cover of the other sites: none; site: the two atoms of one dimer)", "what_changes": "the crystal", "here": "Si₀.₂₅Ge₀.₇₅, at the two atoms of one dimer (bare Si and bare Si)"}, {"series": "dissociative adsorption, as the reaction changes (crystal: Si₀.₂₅Ge₀.₇₅; face: (001)-2×1; cover of the other sites: none; at the two atoms of one dimer (bare Si and bare Si))", "what_changes": "the reaction", "here": "AsH₃(g) → AsH₂* + H*"}, {"series": "dissociative adsorption, as the strain changes (reaction: AsH₃(g) → AsH₂* + H*; crystal: Si₀.₂₅Ge₀.₇₅; face: (001)-2×1; cover of the other sites: none; at the two atoms of one dimer (bare Si and bare Si))", "what_changes": "the strain", "here": "none"}], "method": {"structures": "The slab has 7 atomic layers, and was built at the weighted mean of the r²SCAN+rVV10 lattice constants of Si and Ge. Its atoms are in one fixed random arrangement, apart from the site's, and other arrangements would give other values. Its lowest two layers are held, as is the underside's ending of H. The top's reconstruction and cover were chosen, and weren't tested against others. A learned potential (or in a few steps a rule) proposed the step's product, and r²SCAN+rVV10 in our DFT code relaxed it and the surface before the step. Lower forms may exist. The periodic cell is 15.84 by 15.84 Å at 90°, with about 10 Å of vacuum along z. For this record each method relaxed all but the 64 held atoms again, in that same cell, by our quasi-Newton optimiser on VASP's forces, to 0.015 eV/Å unless a doubt says otherwise.", "dft": "Plane-wave PAW DFT in VASP 6.6.1, with a cutoff of 520 eV, the single k-point (0.25, 0.25), Gaussian smearing of 0.02 eV, a dipole correction, and no spin unless a note says so. The slab's Ge has no semicore shells, but for some or all of the atoms that move. A value is r²SCAN+rVV10's unless it names another method.", "vibrations": "Each method's force constants are from central differences of its forces, at ±0.03 Å, or ±0.015 Å for an H on C, N, O, F or another H. Only the atoms whose positions are listed move: the added and the reacting groups, some other groups whose bond to H the step stretches, shortens or turns, and some of the atoms that hold them. The others are held in place, and atoms that a translation of the slab relates share their constants.", "bands": "A band gathers nearby modes with one assignment, and gives their summed intensity and their mean wavenumber, weighted by the intensities of r²SCAN+rVV10's modes. Another method's modes, and those with every moving H replaced by D, are matched by overlap, and left out where that is poor. Modes under 300 cm⁻¹ aren't given, nor the slab's own, nor most that are dark because like groups move out of phase. A band's coupling is the kinetic energy that the held neighbours would have as free masses, as a share of its own. It's stated from 4%, where the band is less sure, and the band is left out from 8%, or from 30% for a ligand's own motion. Some that are given still lie among the slab's own phonons, and would mix with them.", "assignments": "Our code makes the assignments, by each bond's share of the potential energy and the bends' kinetic energies. Shares are rough for bends, and for bonds in a ring or a bridge, so a name with a share under half is unsure too. “On” lists a group's bonded neighbours, and a dash says nothing of a bond's order. Symmetric and antisymmetric compare a bridge's bonds to like atoms, and otherwise the like bonds of the atom that is named first. A force constant is the Cartesian one between the bond's two atoms, along the bond, and not a valence one.", "intensities": "An intensity is the usual double-harmonic one, per mole of cells, for only the named directions of the field. The normal one is from the slope of the whole cell's dipole, so it includes the slab's screening, and is that for a field in the vacuum. That slope is found from the forces in fields of ±0.1 V/Å. The in-plane one sums both directions, from PBEsol's Born charges by perturbation theory, with no dipole correction. These are rough on so few k-points, and what their sum misses zero by is taken off the slab's own heavy atoms.", "anharmonicity": "“With anharmonicity” is an estimate for stretches of H, which takes each bond as a Morse oscillator whose exponent is from DFT's forces at ±0.06 Å, with one exponent for all of a carbon's H. It's rough for hydrogen-bonded groups."}, "known_errors": ["Against 31 measured bands of groups on semiconductors, r²SCAN+rVV10's wavenumbers (with anharmonicity for stretches of H, and otherwise harmonic) are a median 0.6% off, or 12 cm⁻¹, with 12 too high. 30 are within 6%, and the worst is 7% off. Of 23 differences of 20 cm⁻¹ or more between like bands, 23 have the right sign, and their median error is 30%. That passed our marks, which were a median of 2.5%, nine in ten within 6%, four signs in five, and differences to 50%.", "Intensities weren't checked on surfaces. In 21 measured bands of 8 small gases, r²SCAN+rVV10's are a median 18% off, and lie between 0.7 and 1.6 times the measured ones, which are themselves unsure by 10 to 20%.", "On 10 structures, letting one more shell of atoms move moved the bands above 1200 cm⁻¹ by a median of under 0.1% (at most 0.9%), and moved or split the lower ones by a median 0.7% (at most 7.4%). The former's intensities of over 10 km/mol changed by a median of under 1% (at most 87%).", "On 10 structures, a cutoff of 800 eV with finer grids (or on a metal a finer k-mesh and semicore shells) moved the bands above 1200 cm⁻¹ by a median 0.4% (at most 0.9%), and moved or split the lower ones by a median 0.2% (at most 2.1%). The former's intensities of over 10 km/mol changed by a median 3% (at most 25%).", "Wavenumbers are unscaled, and are for this one structure at rest, with its periodic images moving in phase. Overtones, Fermi resonances, line widths, temperature, other conformers and sites, and coupling to groups that are held are all left out."], "after_the_step": {"moving_atoms": "Si₂AsH₃", "modes_given": "8 of 18", "bands": [{"assignment": "Si–H stretch of SiH on two Ge and Si", "at": "Si12", "modes": 1, "harmonic_per_cm": {"r²SCAN+rVV10": 2160, "rev-vdW-DF2": 2077, "PBEsol": 2092}, "with_anharmonicity_per_cm": 2080, "harmonic_with_D_per_cm": 1554, "normal_intensity_km_per_mol": {"r²SCAN+rVV10": 14, "rev-vdW-DF2": 14, "PBEsol": 11}, "in_plane_intensity_km_per_mol": {"PBEsol": 17}, "bond_Å": {"r²SCAN+rVV10": 1.492, "rev-vdW-DF2": 1.506, "PBEsol": 1.507}, "force_constant_eV_per_Å2": 16.3}, {"assignment": "antisymmetric As–H stretch of AsH₂ on Si", "at": "As145", "modes": 1, "harmonic_per_cm": {"r²SCAN+rVV10": 2147, "rev-vdW-DF2": 2056, "PBEsol": 2078}, "with_anharmonicity_per_cm": 2067, "harmonic_with_D_per_cm": 1529, "normal_intensity_km_per_mol": {"r²SCAN+rVV10": 2.6, "rev-vdW-DF2": 3.5, "PBEsol": 1.3}, "in_plane_intensity_km_per_mol": {"PBEsol": 16}, "bond_Å": {"r²SCAN+rVV10": 1.525, "rev-vdW-DF2": 1.54, "PBEsol": 1.537}, "force_constant_eV_per_Å2": 16.4}, {"assignment": "symmetric As–H stretch of AsH₂ on Si", "at": "As145", "modes": 1, "harmonic_per_cm": {"r²SCAN+rVV10": 2130, "rev-vdW-DF2": 2037, "PBEsol": 2062}, "with_anharmonicity_per_cm": 2049, "harmonic_with_D_per_cm": 1516, "normal_intensity_km_per_mol": {"r²SCAN+rVV10": 0.2, "rev-vdW-DF2": 0.0, "PBEsol": 1.0}, "in_plane_intensity_km_per_mol": {"PBEsol": 36}, "bond_Å": {"r²SCAN+rVV10": 1.525, "rev-vdW-DF2": 1.541, "PBEsol": 1.536}, "force_constant_eV_per_Å2": 16.4}, {"assignment": "scissor of AsH₂ on Si", "at": "As145", "modes": 1, "harmonic_per_cm": {"r²SCAN+rVV10": 972, "rev-vdW-DF2": 938, "PBEsol": 927}, "harmonic_with_D_per_cm": 692, "normal_intensity_km_per_mol": {"r²SCAN+rVV10": 0.9, "rev-vdW-DF2": 0.5, "PBEsol": 0.5}, "in_plane_intensity_km_per_mol": {"PBEsol": 26}}, {"assignment": "rock of AsH₂ on Si", "at": "As145", "modes": 1, "harmonic_per_cm": {"r²SCAN+rVV10": 631, "rev-vdW-DF2": 604, "PBEsol": 598}, "harmonic_with_D_per_cm": 462, "normal_intensity_km_per_mol": {"r²SCAN+rVV10": 1.7, "rev-vdW-DF2": 1.7, "PBEsol": 1.7}, "in_plane_intensity_km_per_mol": {"PBEsol": 88}}, {"assignment": "bend of SiH on two Ge and Si", "at": "Si12", "modes": 2, "harmonic_per_cm": {"r²SCAN+rVV10": 611, "rev-vdW-DF2": 579, "PBEsol": 575}, "range_per_cm": [608, 616], "harmonic_with_D_per_cm": 457, "normal_intensity_km_per_mol": {"r²SCAN+rVV10": 0.2, "rev-vdW-DF2": 0.5, "PBEsol": 0.2}, "in_plane_intensity_km_per_mol": {"PBEsol": 900}}, {"assignment": "wag of AsH₂ on Si", "at": "As145", "modes": 1, "harmonic_per_cm": {"r²SCAN+rVV10": 591, "rev-vdW-DF2": 571, "PBEsol": 558}, "harmonic_with_D_per_cm": 440, "normal_intensity_km_per_mol": {"r²SCAN+rVV10": 5.1, "rev-vdW-DF2": 4.7, "PBEsol": 4.7}, "in_plane_intensity_km_per_mol": {"PBEsol": 74}}], "agreement": "rev-vdW-DF2's wavenumbers lie a mean 4.1% below r²SCAN+rVV10's, and it agrees on the order of 4 of 4 pairs of bands 20 to 200 cm⁻¹ apart. PBEsol's wavenumbers lie a mean 4.4% below r²SCAN+rVV10's, and it agrees on the order of 4 of 4 pairs of bands 20 to 200 cm⁻¹ apart.", "positions_Å": "Si11 8.65 7.97 14.01; Si12 11.05 7.95 14.02; As145 7.91 7.91 16.28; H146 11.60 7.99 15.41; H147 6.46 8.09 15.85; H148 8.10 9.41 16.43"}, "difference_spectrum": {"about": "r²SCAN+rVV10's harmonic spectrum of the moving groups alone, after the step less before, for a field along the normal, with Gaussian lines 20 cm⁻¹ wide at half height. These are its largest peaks above 1040 cm⁻¹ that come from the bands given, each as the km/mol of one line of the same height. A band that only shifts makes a loss beside a gain, though one of the two can be too low or too weak to be listed. Gases aren't included. Nor are any groups that were held, whose intensities can change by as much or more, as an adsorbate screens or turns them.", "peaks": [{"per_cm": 2159, "gain": 15, "mostly": "Si–H stretch of SiH on two Ge and Si"}]}, "notes": ["No bands were calculated before the step, where the reacting site has only bare atoms."], "run_times": ["r²SCAN+rVV10 relaxation in VASP, after a rough warm-up in PBEsol (148 atoms): 1,433 s on 32 vCPUs (AMD EPYC).", "r²SCAN+rVV10 force constants and dipole derivatives by finite differences in VASP, after a rough warm-up in PBEsol, 2 runs (148 atoms): 5,806 to 9,443 s each on 32 vCPUs (Intel Xeon).", "r²SCAN+rVV10 forces in two fields along the normal in VASP, after a rough warm-up in PBEsol (148 atoms): 1,095 s on 32 vCPUs (AMD EPYC).", "rev-vdW-DF2 relaxation in VASP, after a rough warm-up in PBEsol (148 atoms): 2,223 s on 16 vCPUs (AMD EPYC).", "rev-vdW-DF2 force constants and dipole derivatives by finite differences in VASP, after a rough warm-up in PBEsol (148 atoms): 12,435 s on 16 vCPUs (AMD EPYC).", "rev-vdW-DF2 forces in two fields along the normal in VASP, after a rough warm-up in PBEsol (148 atoms): 1,228 s on 16 vCPUs (AMD EPYC).", "PBEsol relaxation in VASP, after a rough warm-up in PBEsol (148 atoms): 2,229 s on 16 vCPUs (AMD EPYC).", "PBEsol force constants and dipole derivatives by finite differences in VASP, after a rough warm-up in PBEsol (148 atoms): 8,792 s on 16 vCPUs (Intel Xeon).", "PBEsol Born charges by perturbation theory in VASP, after a rough warm-up in PBEsol (148 atoms): 2,189 s on 16 vCPUs (Intel Xeon).", "PBEsol forces in two fields along the normal in VASP, after a rough warm-up in PBEsol (148 atoms): 759 s on 16 vCPUs (Intel Xeon)."]}